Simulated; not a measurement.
{"formula": "CaSO4", "space_group": "Pnma", "property": "relaxed structure and formation energy", "method": {"name": "r²SCAN", "program": "dft", "known_error": "On oxides and halides in our tests, it missed measured formation enthalpies by 0.07 eV per atom and volumes by 1% on average. Its competing phases and elements may have used any of our builds. Put on one zero, their energies agreed within 0.13 meV per atom in nine of ten, but about one magnetic run in fifty ended in another state."}, "notes": ["The hull is built from a list of measured and predicted phases of these elements, in the same method. Most of those were relaxed by a learned potential and then loosely by DFT, which in a few left the potential's cell as it was.", "A label such as O1 counts that element's sites, in the structure's order.", "The formation energy is relative to fcc Ca, orthorhombic S₈ and O₂ molecules.", "The gap in r²SCAN is typically 20 to 30% too narrow, by our tests."], "caution": "Some of these results are doubtful; see the notes after them.", "structure": {"cell": {"a": 7.811, "b": 5.3, "c": 6.826}, "sites": [["Ca", "4c", 0.1924, 0.25, 0.1786], ["S", "4c", 0.0529, 0.25, 0.6772], ["O", "4c", 0.1991, 0.25, 0.54], ["O", "4c", 0.3884, 0.25, 0.9251], ["O", "8d", 0.0637, 0.0208, 0.8029]], "relaxed_in": "r²SCAN", "before_relaxation": {"source": "a calculated one from the Materials Project", "space_group": "Pnma", "cell": {"a": 7.904, "b": 5.396, "c": 6.885}, "sites": [["Ca", "4c", 0.1906, 0.25, 0.1758], ["S", "4c", 0.0531, 0.25, 0.6755], ["O", "4c", 0.1975, 0.25, 0.5371], ["O", "4c", 0.3888, 0.25, 0.9248], ["O", "8d", 0.0649, 0.0232, 0.8015]]}}, "values": {"formation_energy_eV_per_atom": -2.348, "energy_above_hull_meV_per_atom": 44, "cohesive_energy_eV_per_atom": 5.08, "band_gap_eV": 6.97, "gap_is_direct": false, "least_direct_gap_eV": 6.99, "density_g_per_cm3": 3.2, "volume_Å3_per_atom": 11.77, "magnetic_order": "none", "dimensions_of_bonding": 3, "is_polar": false, "nearest_neighbours_Å": {"S–O": 1.46, "Ca–O": 2.31}, "neighbours": {"Ca": "10 O (6 at 2.31 to 2.53 and 4 at 2.94 to 3.01 Å) [2 more O at 3.20 Å]", "S": "4 O (1 at 1.46, 1 at 1.48 and 2 at 1.49 Å)", "O1": "1 S at 1.48 Å and 3 Ca (1 at 2.47 and 2 at 2.94 Å)", "O2": "1 S at 1.46 Å and 1 Ca at 2.31 Å", "O3": "1 S at 1.49 Å and 3 Ca (1 at 2.47, 1 at 2.53 and 1 at 3.01 Å)"}, "shortest_distances_of_other_pairs_Å": {"Ca–S": 3.31}, "lowest_mixture_of_other_formulas": [{"formula": "CaS2O7", "space_group": "P-1", "share_of_atoms": 0.833, "formation_energy_eV_per_atom": -1.92, "structure_is_by_analogy": true}, {"formula": "CaO", "space_group": "Fm-3m", "share_of_atoms": 0.167, "formation_energy_eV_per_atom": -3.219, "structure_is_from": "the Materials Project"}], "energy_above_that_mixture_meV_per_atom": -211}, "measured": ["Measured on CaSO4 (Cmcm): cohesive energy 4.9883 eV per atom (298.15 K, enthalpy of atomisation at 298 K).", "Measured on CaSO4 (Cmcm): cohesive energy 2887.8 kJ/mol, or 4.9883 eV per atom (298 K, enthalpy of atomisation at 298.15 K).", "Measured on CaSO4 (Cmcm): cohesive energy 2887.8 kJ/mol (298 K, standard enthalpy of atomisation).", "Measured on CaSO4 (Cmcm): density 2.96 g/cm³ (anhydrous).", "Measured on CaSO4 (anhydrite, Cmcm): density 3 g/cm³.", "Measured on CaSO4 (anhydrite, Cmcm): density 2.963 g/cm³ (single crystal, 298 K).", "Measured on CaSO4 (insoluble form, Cmcm): formation enthalpy -1434.1 kJ/mol, or -2.4773 eV/atom (298 K).", "Measured on CaSO4 (Cmcm): formation enthalpy -1432.7 kJ/mol, or -2.4748 eV/atom (298 K).", "Measured on CaSO4 (Cmcm): formation enthalpy -1425.2 kJ/mol (single crystal, 298 K).", "Measured on CaSO4 (Cmcm): volume 12.76 Å³/atom (diffraction).", "Measured on CaSO4 (Cmcm): volume 12.73 Å³/atom (diffraction)."], "notes_on_the_results": {"notes": ["A learned potential took the relaxation's first steps, and DFT finished it. Its relaxation looked for no distortion of lower symmetry, except any that an order of spins or orbitals brings. A separate calculation of its harmonic phonons, in the same method, gave an imaginary mode. That may mean that the crystal would distort at 0 K. These values are for the structure as given.", "Through its 10 O, Ca shares edges with 8 Ca and 3 S, and corners with 2 Ca and 4 S. Through its 4 O, S shares edges with 3 Ca, and corners with 4 Ca.", "The crystal lies 44 meV per atom above another structure of this formula, a measured one (COD 9017811) in space group Cmcm. That structure has a formation energy of −2.392 eV per atom and 12.7 Å³ per atom, and is listed with 12 atoms in its primitive cell. On its own mesh of k-points, that structure's gap is 6.9 eV in r²SCAN.", "No moments survive from a start with parallel spins.", "The band gap is indirect, from a point near k = (0, 0, 0.18) to Γ. At their nearest, the two edges' k-points lie 0.16 Å⁻¹ apart. The least direct gap lies at Γ. Here k is in the reciprocal axes of the conventional cell."]}, "run_times": {"relaxation_and_ground_state": ["The learned potential PET-MAD, first guess at the structure, which DFT may not use (24 atoms): 18 s on 4 vCPUs (Intel Xeon).", "r²SCAN single point (24 atoms, 36 k-points, spin-polarised): 17 s on 4 vCPUs (AMD EPYC).", "r²SCAN single point (24 atoms, 144 k-points): 10 s on 16 vCPUs (AMD EPYC).", "r²SCAN relaxation (24 atoms, 36 k-points, 6 steps): 10 s on 16 vCPUs (AMD EPYC).", "r²SCAN single point with band energies, 2 runs (24 atoms, 36 k-points): 8 s (bands at 28 k-points) and 14 s (bands at 72 k-points) on 16 vCPUs (AMD EPYC).", "Together these used 14 vCPU-minutes."]}}